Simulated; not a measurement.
{"formula": "NiPdP", "space_group": "P-62m", "property": "plasma frequency and Fermi velocity", "method": {"name": "r²SCAN", "program": "The DFT code and BoltzTraP2 26.3.1", "known_error": "In our tests on 28 metals, its plasma frequencies missed the measured ones by 13% in the median and were mostly too high, most of all in the magnets Fe and FeSn, at 1.7 and 2.6 times the measured."}, "notes": ["BoltzTraP2 interpolated the bands from 390 irreducible k-points. The sums over the Fermi surface are at 300 K, without spin–orbit coupling. The plasma frequency is Drude's, unscreened. All electrons are taken to have one mean free path λ, which isn't calculated. Correlations that make electrons heavier are left out.", "The remaining notes are on the crystal's structure and ground state.", "A real form can lie above another if it is made at high pressure or temperature. DFT can also misrank two forms, as r²SCAN puts rutile above anatase, and hcp Co above bcc."], "caution": "The crystal's structure or ground state is in some doubt; see the notes after the results.", "values": {"plasma_frequency_eV": 3.9, "rms_fermi_velocity_1e5_m_per_s": 3.41, "resistivity_times_mean_free_path_1e-16_ohm_m2": 12.6, "lowest_plasma_frequency_eV": 3.85, "highest_plasma_frequency_eV": 3.92, "resistivity_times_mean_free_path_along_best_axis_1e-16_ohm_m2": 12.4, "resistivity_times_mean_free_path_along_worst_axis_1e-16_ohm_m2": 12.7}, "structure": {"cell": {"a": 5.978, "c": 3.628}, "sites": [["Ni", "3f", 0.2535, 0, 0], ["Pd", "3g", 0.5945, 0, 0.5], ["P", "1b", 0, 0, 0.5], ["P", "2c", "1/3", "2/3", 0]], "relaxed_in": "r²SCAN", "starting_structure": "a calculated one from the Materials Project"}, "ground_state": {"method": "r²SCAN", "program": "dft", "energy_above_hull_meV_per_atom": 47, "magnetic_order": "none"}, "notes_on_the_results": {"notes": ["The plasma frequency is 3.92 eV in the ab plane and 3.85 along c, with a root mean square of 3.90.", "The resistivity times λ is 12.7 × 10⁻¹⁶ Ω m² in the ab plane and 12.4 along c, with a harmonic mean of 12.6.", "The remaining notes are on the crystal's structure and ground state.", "Another structure of this formula, one built by analogy with a form of CoPdP, in space group P4/nmm, lies 15 meV per atom below the crystal."]}, "run_times": {"this_property": ["r²SCAN single point with band energies, 2 runs (9 atoms, 539 k-points): 23 s (bands at 70 k-points) and 27 s (bands at 160 k-points) on 4 vCPUs (AMD EPYC).", "r²SCAN single point with band energies, 3 runs (9 atoms, 539 k-points): from 12 s (bands at 390 k-points) to 15 s (bands at 320 k-points) on 16 vCPUs (AMD EPYC), summing to 41 s.", "BoltzTraP2, band interpolation and Boltzmann transport, 3 runs (9 atoms, 4 bands): from 5 s (160 irreducible k-points) to 6 s (390 irreducible k-points) on 4 vCPUs (AMD EPYC), summing to 17 s.", "Together these used 15 vCPU-minutes."]}}